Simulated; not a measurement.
{"formula": "Sr5Sb3", "space_group": "P6_3/mcm", "property": "band gap", "method": {"name": "HSE06, without phonons or spin–orbit coupling", "program": "dft", "known_error": "In our tests HSE06 closed several narrow gaps, of up to 0.3 eV, and an optical one of 0.75 eV. A zero can also be false where the real crystal has a lower symmetry."}, "notes": ["The remaining notes are on the crystal's structure and ground state.", "r²SCAN+rVV10 can give a metal moments that are too large, or that the real one lacks, and can choose the wrong order."], "caution": "The crystal's structure or ground state is in some doubt; see the notes after the results.", "values": {"band_gap_eV": 0.0}, "structure": {"cell": {"a": 9.525, "c": 7.377}, "sites": [["Sr", "4d", "1/3", "2/3", 0], ["Sr", "6g", 0.2533, 0, 0.25], ["Sb", "6g", 0.6102, 0, 0.25]], "relaxed_in": "r²SCAN+rVV10", "starting_structure": "a calculated one from the Materials Project"}, "ground_state": {"method": "r²SCAN+rVV10", "program": "dft", "energy_above_hull_meV_per_atom": 0, "band_gap_eV": 0.0, "band_gap_with_spin_orbit_eV": 0.0, "magnetic_order": "ferromagnetic"}, "notes_on_the_results": {"notes": ["The valence and conduction bands overlap, by at least 0.08 eV.", "It isn't counted as a half-metal in HSE06: the majority spin has a gap of 0.41 eV, but the Fermi level lies at or beyond its lower edge.", "The remaining notes are on the crystal's structure and ground state.", "The ground state's bands, in r²SCAN+rVV10, touch or overlap only slightly, and that functional can close a real gap."]}, "run_times": {"this_property": ["HSE06 single point with band energies (16 atoms, 36 k-points, bands at 1 k-point, spin-polarised): 3.1 min on 32 vCPUs (AMD EPYC)."]}}